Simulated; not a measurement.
{"film": "amorphous In–Ga–Zn oxide (In:Ga:Zn = 5:1:3)", "defect": "none", "method": "Plane-wave PAW DFT in VASP 6.6.1, with the potentials In_d, Ga_d_GW, Zn, O and H, at 450 eV, in a periodic amorphous cell of about 72 metal atoms, made self-consistent at the one k-point (¼, ¼, ¼). Each run begins with a rough one in PBEsol, which in a charged cell gives a BRMIX warning, as it starts from neutral atoms. Every run is a single point at a structure that r²SCAN relaxed in our DFT code, in a cell that a learned potential had quenched. r²SCAN and LAK are meta-GGAs, and HSE06 is a screened hybrid. A quadrupole coupling, as NMR sees it, is C_Q = eQV_zz/h, where V_zz is the largest principal value in size of the electric field gradient at the nucleus, with the atoms at rest and no spin. η is that tensor's asymmetry, from 0 to 1, and near 1 the sign of C_Q means little. Q is 2.85783 for ²H, −25.58 for ¹⁷O, 772 for ¹¹⁵In, 107 for ⁷¹Ga and 122 for ⁶⁷Zn, in mb (Pyykkö, Mol. Phys. 116, 1328, 2018), the last good to 8%. The cores are frozen, so their polarisation is left out. Semicore r²SCAN frees the s and p shells under the metals' d shells, with their _sv_GW potentials at 520 eV. In, Ga and Zn count as bonded to O within 2.65, 2.35 and 2.5 Å, and to H within 2.45, 2.2 and 2.25, and H to O within 1.3.", "film's_making": "The film is modelled by 6 cubic, periodic and stoichiometric cells of 168 atoms, with no surface and no hydrogen of their own. A learned potential cooled each from a melt, at 10 K/ps from 1,900 to 700 K, at no pressure. 2 more of this film's cells were dropped for beginning to crystallise. r²SCAN relaxed the cells to zero pressure, though a cube keeps a shear stress of about 1 GPa, and aged them: it put a vacancy (neutral, and +2) or a proton at each O, or a hydride beside each metal atom, relaxed, undid that and relaxed again, and kept any form that was over 0.04 eV lower with no O–O or metal–metal bond. A wider search can still find lower ones. A sputtered or ALD film isn't made so, and its structure may differ.", "known_errors": "Against PySCF's r²SCAN with all electrons in 11 small molecules, the gradients at In, Ga and Zn were on average 10 to 12% too small with the usual potentials, and 2 to 4% with semicore ones, which free the next s and p shells. With either they were about 4% too small at O, and 3% too large at H. In four cells of amorphous InGaZnO₄, semicore potentials raised In's by 10%, Ga's by 9% and Zn's by 4%. No value here is corrected for that. In five defects' cells with the usual potentials, a cutoff of 600 eV or four k-points moved an element's in r²SCAN by under 1% on average. No larger cell was tried, and no second code has repeated a film.", "lab_check": "Against seven measured couplings of Zn, Ga and O in crystalline oxides and hydroxides, r²SCAN's median miss was 20%, which misses our bar of 15%, LAK's 20% and HSE06's 18%. r²SCAN's were 20 to 26% too small at three Ga, 43% at the one Zn, and up to 17% too large at three O. With semicore potentials, which we tried afterwards, its median miss was 18%. We found none at In or H, or in a film.", "series": "Quadrupole couplings: perfect cells of amorphous In–Ga–Zn oxide (In:Ga:Zn = 5:1:3)", "cell": {"name": "cell 6", "atoms": "In40 Ga8 Zn24 O96", "side_Å": 12.89, "film's_density_g/cm³": 6.31}, "¹¹⁵In": {"columns": "the atom (and its neighbours), its shortest and longest bonds in Å, C_Q in MHz in r²SCAN, LAK, HSE06 and semicore r²SCAN, and η in r²SCAN", "rows": ["0 (5 O) 2.08 2.21 291 287 305 321 0.28", "1 (6 O) 2.10 2.39 -180 -180 -189 211 0.99", "2 (6 O) 2.13 2.37 97 97 101 101 0.91", "3 (5 O) 2.08 2.22 106 104 113 121 0.04", "4 (6 O) 2.14 2.29 -139 -137 -145 -147 0.76", "5 (5 O) 2.08 2.32 231 227 243 257 0.88", "6 (6 O) 2.14 2.25 168 166 176 182 0.63", "7 (6 O) 2.12 2.42 -159 -158 -166 -167 0.51", "8 (6 O) 2.15 2.26 -114 -113 -121 -123 0.93", "9 (6 O) 2.16 2.57 -145 -142 -154 -161 0.82", "10 (5 O) 2.05 2.41 -246 -245 -260 -254 0.64", "11 (6 O) 2.07 2.64 234 234 245 256 0.68", "12 (5 O) 2.08 2.32 291 287 302 326 0.33", "13 (5 O) 2.05 2.29 356 352 375 381 0.78", "14 (6 O) 2.10 2.33 162 161 169 189 0.87", "15 (6 O) 2.11 2.30 171 170 180 189 0.23", "16 (6 O) 2.11 2.51 -198 -196 208 224 0.99", "17 (5 O) 2.00 2.20 -192 -190 -204 -198 0.12", "18 (5 O) 2.04 2.36 -174 -171 -186 -190 0.87", "19 (5 O) 2.07 2.29 -201 -200 -215 -230 0.84", "20 (5 O) 2.06 2.25 -139 -136 -148 -138 0.53", "21 (5 O) 2.07 2.25 -121 -119 -127 -132 0.55", "22 (6 O) 2.12 2.31 181 180 191 -201 0.99", "23 (5 O) 2.06 2.49 -148 -147 -156 -160 0.87", "24 (5 O) 2.07 2.17 -211 -211 -224 -222 0.70", "25 (6 O) 2.10 2.48 -127 -127 -135 -139 0.59", "26 (6 O) 2.08 2.37 221 218 231 240 0.62", "27 (5 O) 2.11 2.23 169 167 177 189 0.96", "28 (5 O) 2.09 2.23 234 230 246 267 0.70", "29 (5 O) 2.07 2.29 197 194 208 218 0.82", "30 (6 O) 2.16 2.30 -147 -145 -155 -158 0.34", "31 (6 O) 2.09 2.35 -241 -241 -254 -256 0.67", "32 (5 O) 2.05 2.21 -178 -175 -189 -171 0.62", "33 (6 O) 2.10 2.47 215 213 226 235 0.66", "34 (6 O) 2.18 2.36 -171 -169 -183 -187 0.86", "35 (5 O) 2.05 2.28 -351 -349 -373 -379 0.77", "36 (5 O) 2.03 2.24 -320 -318 -341 -346 0.67", "37 (6 O) 2.03 2.47 -270 -269 -284 -272 0.59", "38 (6 O) 2.11 2.27 -170 -169 -179 -178 0.72", "39 (5 O) 2.06 2.22 -178 -178 -188 -187 0.66"], "mean_size_of_C_Q_MHz": {"all": {"r²SCAN": 196, "LAK": 194, "HSE06": 207, "semicore r²SCAN": 213}, "the 20 with 5 O": {"r²SCAN": 217, "LAK": 214, "HSE06": 229, "semicore r²SCAN": 234}, "the 20 with 6 O": {"r²SCAN": 176, "LAK": 174, "HSE06": 184, "semicore r²SCAN": 191}}}, "⁷¹Ga": {"columns": "the atom (and its neighbours), its shortest and longest bonds in Å, C_Q in MHz in r²SCAN, LAK, HSE06 and semicore r²SCAN, and η in r²SCAN", "rows": ["40 (4 O) 1.86 1.90 18.6 18.8 19.3 20.1 0.45", "41 (5 O) 1.82 2.25 -18.6 -18.8 -19.4 -20.4 0.98", "42 (5 O) 1.81 2.20 -22.7 -22.9 -23.8 -25.1 0.91", "43 (6 O) 1.88 2.22 20.5 20.7 21.1 21.4 0.10", "44 (4 O) 1.86 1.89 -8.9 -8.9 -9.2 -9.9 0.34", "45 (4 O) 1.82 1.89 21.0 20.9 21.8 23.2 0.49", "46 (4 O) 1.80 1.90 -20.1 -20.1 -21.2 -21.9 0.56", "47 (5 O) 1.82 2.19 10.6 10.8 10.9 11.7 0.75"], "mean_size_of_C_Q_MHz": {"all": {"r²SCAN": 17.6, "LAK": 17.7, "HSE06": 18.3, "semicore r²SCAN": 19.2}, "the 4 with 4 O": {"r²SCAN": 17.2, "LAK": 17.2, "HSE06": 17.9, "semicore r²SCAN": 18.8}, "the 3 with 5 O": {"r²SCAN": 17.3, "LAK": 17.5, "HSE06": 18.0, "semicore r²SCAN": 19.1}}}, "⁶⁷Zn": {"columns": "the atom (and its neighbours), its shortest and longest bonds in Å, C_Q in MHz in r²SCAN, LAK, HSE06 and semicore r²SCAN, and η in r²SCAN", "rows": ["48 (4 O) 1.90 2.10 -28.3 -28.4 -29.4 -29.0 0.82", "49 (4 O) 1.91 2.12 25.8 26.4 26.4 26.1 0.23", "50 (5 O) 2.00 2.48 9.6 9.9 9.8 10.6 0.87", "51 (4 O) 1.93 2.04 20.2 20.6 20.6 20.6 0.30", "52 (4 O) 1.90 2.01 -19.6 -19.8 -20.4 -20.1 0.66", "53 (4 O) 1.95 2.10 18.3 18.8 18.8 19.3 0.38", "54 (4 O) 1.94 2.06 19.6 20.1 20.1 19.6 0.35", "55 (5 O) 1.97 2.26 22.4 22.8 22.6 22.9 0.29", "56 (4 O) 1.94 2.04 18.5 18.9 18.8 19.8 0.41", "57 (4 O) 1.90 2.00 -19.1 -19.5 -19.9 -20.4 0.83", "58 (4 O) 1.96 2.05 -20.4 -20.8 -21.3 -21.7 0.68", "59 (5 O) 2.01 2.27 11.1 11.4 11.5 11.2 0.20", "60 (5 O) 2.00 2.17 -11.3 -11.5 -11.4 -12.3 0.81", "61 (4 O) 1.90 2.09 27.3 27.6 27.9 28.5 0.76", "62 (5 O) 2.02 2.17 14.9 15.4 15.2 15.4 0.82", "63 (5 O) 1.97 2.27 18.2 18.8 18.5 18.8 0.94", "64 (4 O) 1.93 2.03 -13.5 -13.7 -14.1 -14.1 0.64", "65 (4 O) 1.96 2.00 31.0 31.6 31.3 32.8 0.11", "66 (5 O) 1.98 2.10 -12.1 -12.3 -12.3 12.4 0.96", "67 (4 O) 1.90 1.99 -16.0 -16.2 -16.6 -15.5 0.57", "68 (5 O) 1.99 2.19 16.5 16.9 16.9 17.2 0.81", "69 (4 O) 1.89 2.15 -24.4 -24.7 -25.6 -25.8 0.81", "70 (4 O) 1.94 2.21 26.2 26.9 26.9 -28.0 0.94", "71 (4 O) 1.84 2.05 -26.2 -26.5 -27.3 -26.8 0.89"], "mean_size_of_C_Q_MHz": {"all": {"r²SCAN": 19.6, "LAK": 20.0, "HSE06": 20.1, "semicore r²SCAN": 20.4}, "the 16 with 4 O": {"r²SCAN": 22.2, "LAK": 22.5, "HSE06": 22.8, "semicore r²SCAN": 23.0}, "the 8 with 5 O": {"r²SCAN": 14.5, "LAK": 14.9, "HSE06": 14.8, "semicore r²SCAN": 15.1}}}, "¹⁷O": {"columns": "the atom (and its neighbours), its shortest and longest bonds in Å, C_Q in MHz in r²SCAN, LAK, HSE06 and semicore r²SCAN, and η in r²SCAN", "rows": ["72 (In2Zn) 1.96 2.09 4.17 3.83 4.38 4.17 0.23", "73 (InGaZn) 1.83 2.08 3.76 3.42 3.99 3.77 0.54", "74 (In2Zn2) 2.01 2.22 2.47 2.44 2.49 2.45 0.36", "75 (In3Zn) 1.98 2.27 -2.26 -2.21 -2.27 -2.25 0.58", "76 (In3Zn) 2.14 2.19 -2.70 -2.57 -2.81 -2.68 0.51", "77 (InGaZn2) 1.88 2.25 -2.71 -2.57 -2.79 -2.71 0.52", "78 (In3Zn) 1.90 2.36 -2.40 -2.32 -2.45 -2.39 0.70", "79 (In2Ga) 1.87 2.14 2.92 2.70 3.13 2.93 0.47", "80 (In2Zn) 1.92 2.10 3.97 3.72 4.12 3.95 0.33", "81 (InGa2Zn) 1.90 2.25 1.61 1.46 1.75 1.61 0.43", "82 (In3Zn) 2.04 2.21 1.86 1.77 2.01 1.86 0.39", "83 (In3) 2.08 2.10 4.16 3.79 4.44 4.15 0.46", "84 (GaZn3) 1.82 2.06 1.61 1.46 1.74 1.62 0.92", "85 (In2Zn) 1.96 2.14 4.02 3.65 4.27 4.01 0.32", "86 (In2Zn2) 1.97 2.27 2.36 1.99 2.60 2.36 0.43", "87 (In3Ga) 1.86 2.39 4.52 4.25 4.67 4.51 0.66", "88 (In3Zn) 2.03 2.22 -1.33 -1.18 -1.50 -1.33 0.64", "89 (In3Zn) 2.00 2.23 -1.44 -1.34 1.57 -1.45 0.96", "90 (InGaZn2) 1.90 2.17 2.85 2.68 2.97 2.86 0.70", "91 (In2Zn2) 2.03 2.32 2.24 -2.15 2.39 2.23 0.94", "92 (In4) 2.06 2.36 1.55 1.46 1.67 1.55 0.80", "93 (In2Ga) 1.87 2.16 5.49 5.16 5.73 5.50 0.32", "94 (In4) 2.09 2.29 1.56 1.47 1.67 1.54 0.43", "95 (In4) 2.15 2.26 -1.55 -1.46 -1.65 -1.55 0.20", "96 (GaZn2) 1.89 1.95 4.11 3.87 4.22 4.11 0.30", "97 (In3Zn) 2.00 2.22 4.60 4.24 4.87 4.60 0.73", "98 (In3) 2.07 2.19 3.60 3.34 3.75 3.60 0.15", "99 (In2GaZn) 1.86 2.29 -2.72 -2.68 -2.78 -2.73 0.92", "100 (In2Zn2) 1.93 2.30 2.65 2.53 2.75 2.65 0.40", "101 (InGaZn2) 1.86 2.37 -3.66 -3.55 -3.77 -3.66 0.12", "102 (In2Zn2) 1.99 2.31 2.63 -2.59 2.77 2.64 0.99", "103 (In4) 2.11 2.14 1.76 1.67 1.86 1.76 0.62", "104 (In2GaZn) 1.92 2.20 -1.72 -1.71 -1.75 -1.73 0.67", "105 (InGa2) 1.86 2.18 -4.77 -4.53 -4.93 -4.78 0.90", "106 (In3Zn) 2.07 2.29 3.78 3.55 3.96 3.78 0.52", "107 (In2Ga) 1.80 2.19 6.01 5.58 6.27 6.02 0.45", "108 (In2Zn) 1.84 2.12 5.06 4.74 5.27 5.05 0.32", "109 (In3Zn) 2.01 2.27 -2.77 -2.64 -2.93 -2.76 0.74", "110 (In2GaZn) 2.01 2.15 2.08 1.95 2.23 2.09 0.54", "111 (In3Zn) 2.00 2.27 -2.16 -2.07 -2.21 -2.15 0.87", "112 (In3Zn) 1.94 2.29 2.55 2.35 2.64 2.52 0.56", "113 (In3Ga) 2.14 2.22 1.77 1.72 1.82 1.77 0.97", "114 (InGaZn) 1.82 2.17 5.42 5.12 5.63 5.43 0.23", "115 (InGa2Zn) 1.88 2.19 2.78 2.58 2.89 2.78 0.71", "116 (In3Zn) 2.01 2.24 -2.33 -2.21 -2.47 -2.32 0.27", "117 (In3) 2.05 2.16 5.61 5.13 5.93 5.61 0.22", "118 (InZn2) 1.90 2.00 4.10 3.79 4.35 4.10 0.24", "119 (InZn3) 1.96 2.11 2.47 2.35 2.58 2.45 0.56", "120 (In2Zn) 1.95 2.12 4.57 4.27 4.78 4.56 0.53", "121 (InGaZn) 1.82 2.17 5.78 5.47 5.98 5.79 0.10", "122 (In2Zn2) 1.90 2.15 -1.91 -1.84 -2.01 -1.90 0.72", "123 (In2Zn2) 2.02 2.27 3.20 3.04 3.42 3.20 0.52", "124 (In4) 2.12 2.41 -2.65 -2.48 -2.82 -2.64 0.96", "125 (In4) 2.07 2.47 -3.55 -3.29 -3.75 -3.53 0.82", "126 (InZn3) 1.90 2.19 0.76 0.68 0.86 0.78 0.14", "127 (In2Zn2) 1.97 2.15 3.60 3.30 3.82 3.59 0.17", "128 (InGa2) 1.87 2.06 -4.18 -3.90 -4.40 -4.18 0.84", "129 (InGaZn2) 1.87 2.24 -1.95 -1.93 -1.99 -1.96 0.46", "130 (In3Zn) 2.12 2.48 2.94 2.74 3.16 2.95 0.68", "131 (In2Zn2) 2.00 2.20 2.14 2.07 2.22 2.13 0.85", "132 (InZn3) 2.01 2.10 3.79 3.57 3.98 3.78 0.65", "133 (In3Zn) 1.94 2.28 -1.65 -1.57 -1.77 -1.64 0.31", "134 (In3) 2.14 2.18 4.22 3.90 4.51 4.23 0.42", "135 (In3) 2.08 2.17 4.92 4.57 5.20 4.93 0.51", "136 (In2GaZn) 1.89 2.22 3.66 3.45 3.82 3.66 0.34", "137 (In3Ga) 2.13 2.29 3.06 2.86 3.28 3.06 0.62", "138 (In3Ga) 2.00 2.25 4.15 3.94 4.32 4.16 0.13", "139 (In3Zn) 2.00 2.32 1.91 1.78 2.05 1.92 0.57", "140 (In3Zn) 2.01 2.36 -2.90 -2.74 -3.00 -2.88 0.51", "141 (In2Zn2) 2.02 2.26 4.09 3.75 4.38 4.09 0.32", "142 (In2Zn) 2.00 2.20 3.03 2.89 3.21 3.02 0.84", "143 (In2Zn2) 1.99 2.19 3.39 3.16 3.56 3.38 0.38", "144 (In3Zn) 2.07 2.26 2.29 2.10 2.50 2.30 0.37", "145 (In3) 2.05 2.21 5.91 5.42 6.24 5.90 0.23", "146 (GaZn2) 1.81 2.01 3.15 2.98 3.28 3.15 0.78", "147 (InGaZn2) 1.90 2.22 2.28 2.18 2.37 2.29 0.45", "148 (In3) 2.06 2.13 4.92 4.56 5.18 4.91 0.25", "149 (InGa2) 1.86 2.17 6.22 5.90 6.45 6.23 0.09", "150 (In4Zn) 2.14 2.57 -2.27 -2.12 -2.47 -2.28 0.47", "151 (In2Zn2) 2.04 2.14 4.45 4.22 4.61 4.43 0.65", "152 (In3Zn) 1.99 2.35 2.97 2.80 3.10 2.96 0.49", "153 (In2Zn2) 1.97 2.23 1.92 1.83 2.03 1.92 0.95", "154 (In3Ga) 1.99 2.30 -1.14 -1.04 -1.24 -1.13 0.52", "155 (In2Zn2) 1.90 2.18 1.19 1.11 1.23 1.19 0.62", "156 (InGaZn) 1.85 2.07 4.07 3.75 4.30 4.07 0.87", "157 (In3Zn) 2.00 2.42 2.61 2.53 2.68 2.57 0.82", "158 (In4) 2.12 2.28 2.00 1.92 2.05 1.99 0.43", "159 (In4) 2.09 2.29 2.35 2.20 2.44 2.34 0.42", "160 (In4Zn) 2.14 2.51 3.17 3.04 3.32 3.16 0.33", "161 (In2Zn2) 1.97 2.20 2.18 1.92 2.35 2.17 0.81", "162 (In4Zn) 2.03 2.49 -2.16 -2.15 -2.10 -2.13 0.57", "163 (In3Ga) 1.87 2.47 -2.65 -2.56 -2.71 -2.64 0.57", "164 (In3Zn) 2.04 2.27 1.78 1.71 1.95 1.78 0.24", "165 (In2Zn2) 1.97 2.06 -1.93 -1.75 -2.05 -1.92 0.36", "166 (InZn3) 1.90 2.64 5.45 5.12 5.61 5.45 0.47", "167 (Ga2Zn2) 1.88 2.04 1.65 1.57 1.73 1.68 0.34"], "mean_size_of_C_Q_MHz": {"all": {"r²SCAN": 3.08, "LAK": 2.89, "HSE06": 3.23, "semicore r²SCAN": 3.07}, "the 26 with 3 metals": {"r²SCAN": 4.54, "LAK": 4.23, "HSE06": 4.77, "semicore r²SCAN": 4.54}, "the 67 with 4 metals": {"r²SCAN": 2.53, "LAK": 2.39, "HSE06": 2.66, "semicore r²SCAN": 2.53}, "the 3 with 5 metals": {"r²SCAN": 2.53, "LAK": 2.44, "HSE06": 2.63, "semicore r²SCAN": 2.52}}}, "run_times": ["r²SCAN ground state, with core levels and field gradients, in VASP (168 atoms): 766 s on 16 vCPUs (AMD EPYC).", "LAK ground state, with core levels and field gradients, in VASP (168 atoms): 1,006 s on 16 vCPUs (AMD EPYC).", "HSE06 ground state, with core levels and field gradients, in VASP (168 atoms): 2,979 s on 16 vCPUs (AMD EPYC).", "semicore r²SCAN ground state, with core levels and field gradients, in VASP (168 atoms): 1,813 s on 16 vCPUs (Intel Xeon)."]}